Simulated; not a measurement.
{"formula": "Cu3POSe3", "space_group": "Cm", "property": "point defect", "of": {"defect": "interstitial Se"}, "method": {"name": "HSE06 supercell at one k-point, with the atoms held where r²SCAN left them after a search in PBEsol, and corrected for its size", "program": "VASP 6.6.1, with our DFT code for the band gap and the permittivities, our DFT code for the step to the valence-band top, and pydefect 0.10.1 for the correction", "known_error": "This sort of defect wasn't checked systematically, but donors' levels deeper than 0.1 eV were 0.3 eV from measured ones on average, and anion vacancies' 0.5 eV. Any check of this hybrid's levels against measurement, here or in the notes, used r²SCAN's step from the supercell's highest filled level to the valence-band top. None was repeated with the hybrid's own step, which is used here. That step is calculated in our DFT code, and is taken to be the same in VASP."}, "notes": ["Charges from 0 to −2 were calculated, in a supercell of 48 atoms whose images lie 9.9 Å apart. There, at one mean-value k-point, away from Γ, VASP relaxed 14 defect structures with PBEsol, and then, with r²SCAN, the best at each charge that the defect held. A relaxation stops, often at its first step in the second functional, once it is predicted to gain under 4 meV more in the first or 8 meV in the second, and that gain is counted. One that runs out of steps may have up to 50 meV left. The size correction (after Kumagai and Oba) uses a static permittivity of 9.6 to 15.2 by axis.", "Each charge's spin was chosen at a k-point that splits degenerate levels, and in PBEsol unless another came close there, so a higher one may be the true one. Only its likeliest places were calculated, so a lower one may have been missed. Only the nearest neighbours are listed, so longer bonds may be left out.", "The remaining notes are on the crystal's structure and ground state.", "r²SCAN binds monovalent Cu in oxides too weakly against divalent Cu and the metal, by about 0.1 eV for each Cu atom in our test against measurement. So it makes Cu₂O unstable against CuO and Cu, though the real one is stable.", "r²SCAN puts Cu's and Ag's filled d levels too high, so such a compound's gap is typically 0.6 to 1.1 eV too narrow, and can close."], "structure": {"cell": {"a": 8.215, "b": 7.454, "c": 6.353, "beta": 129.07}, "sites": [["Cu", "2a", 0, 0, 0], ["Cu", "4b", 0.1694, 0.282, 0.5932], ["P", "2a", 0.6441, 0, 0.1264], ["O", "2a", 0.5835, 0, 0.31], ["Se", "2a", 0.9981, 0, 0.364], ["Se", "4b", 0.0346, 0.264, 0.8372]], "relaxed_in": "r²SCAN", "starting_structure": "a calculated one from the Open Quantum Materials Database"}, "values": {"host_band_gap_eV": 1.27, "stable_charges": [0, -1, -2], "further_charges_may_be_stable": true, "transition_levels": [{"charges": "0/-1", "above_valence_band_eV": 0.33, "below_conduction_band_eV": 0.94}, {"charges": "-1/-2", "above_valence_band_eV": 1.14, "below_conduction_band_eV": 0.13}]}, "ground_state": {"method": "r²SCAN", "program": "our DFT code", "energy_above_hull_meV_per_atom": 122, "magnetic_order": "none"}, "notes_on_the_results": {"notes": ["VASP then ran HSE06 on four of the defect's structures and on the perfect cell, with the atoms held. Those are the states that were stable in r²SCAN or might become so, and the hybrid hasn't tested any other charge. The valence-band top is the perfect cell's highest level, moved by HSE06's own step from its k-point to the true top, and the gap of 1.3 eV is HSE06's by our DFT code. The step from the perfect cell's highest filled level to the valence-band top is 0.46 eV, by two HSE06 runs in our DFT code on r²SCAN's structures: the perfect supercell at its one k-point, and the crystal's own cell on a k-mesh. Having only one k-point shifts that level, usually downwards through the exact exchange, and counting the step from it cancels that error.", "As the Fermi level rises through the gap, the defect's charge goes from 0 to −1, then −2. (0/−1) lies 0.33 eV above the valence-band top and 0.94 eV below the conduction-band bottom. (−1/−2) lies 1.14 eV above the valence-band top and 0.13 eV below the conduction-band bottom. No positive state was found to be stable in the gap.", "At a charge of −2, it has 4 Cu at 2.31 to 2.45 Å, and one Se atom has moved 1.1 Å away from it. At a charge of −1, with one unpaired electron and 56% of the atoms' spin on one Se and one Cu, it has 4 Cu at 2.30 to 2.41 Å, and one Se atom has moved 1.1 Å away from it. At a charge of 0, it has 3 Cu at 2.33 to 2.42 Å and 1 P at 2.53 Å, and one Se atom has moved 0.7 Å away from it.", "At a charge of 0 at least one starting structure didn't settle, or rearranged the whole cell, and is left out. No run was made at a positive charge, since the search stops where PBEsol shows no level of the defect's own for more holes, so such a state isn't ruled out. That near the conduction-band bottom, and at so high a charge, (−1/−2) may not lie in the gap at all, given the error of the correction for the cell's size."]}, "run_times": {"this_property": ["Our DFT code, r²SCAN single point (8 atoms, 60 k-points): 7 s on 4 vCPUs (Intel Xeon 6975P-C).", "Our DFT code, HSE06 single point with band energies (8 atoms, 5×5×5 k-mesh, bands at 2 k-points): 2.2 min on 16 vCPUs (AMD EPYC).", "Our DFT code, r²SCAN single point with band energies (8 atoms, 128 k-points, bands at 4 k-points): 18 s on 4 vCPUs (Intel Xeon 6975P-C).", "Our DFT code, r²SCAN DFPT Γ-point phonons, permittivity and Born charges with their ground state (8 atoms, 252 k-points, further k-points of its own for the field's response): 2.5 min on 16 vCPUs (AMD EPYC).", "pydefect, finite-size charge corrections, 18 runs: 2 to 5 s each on 4 vCPUs, summing to 52 s.", "Our DFT code, HSE06 single point of the perfect supercell for the step to the valence-band top (48 atoms, 1 k-point): 44 s on 16 vCPUs (Intel Xeon).", "Our DFT code, HSE06 single point with band edges for the step to the valence-band top (8 atoms, 150 k-points): 79 s on 16 vCPUs (Intel Xeon).", "Its runs, timed or not, include those on the perfect crystal, and the semilocal search for the defect's structures."]}}